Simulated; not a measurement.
{"formula": "Hf3Mn2In3", "space_group": "P-62m", "property": "optical response and colour of a metal", "method": {"name": "r²SCAN", "program": "dft", "known_error": "In our tests on 21 metals, its reflectance near 633 nm missed the measured one by 4 percentage points in the median, but by 19 to 28 in copper, TiN and AuAl₂, and in an earlier test by 38 in VN."}, "notes": ["The spectrum is that of independent particles, without local fields or spin–orbit coupling. The free electrons' damping isn't calculated, but taken as 0.1 eV. The transitions between bands are smeared by 0.1 eV, and their lifetimes, which would smooth peaks and dips, are left out.", "A reflectance is a flat surface's at normal incidence, and the colour is that of its mirror reflection in daylight. They and ε are means over polarisations. The film is free-standing and has that mean ε, and the sunlight is AM1.5G. The sphere is far smaller than the wavelength, and a value for a range is a mean over photon energy.", "These are the figures of the magnetic order that is given, and can change much with that order. The plasma energy and colour can be far off if the moments are false.", "The lowest plasmon is taken as the first energy at which ε₁ rises through zero with an ε₂ under 2, or under 5 if that zero is sharp. The strongest peak of energy loss can lie far higher. Over 8 eV ε₁ often grazes zero, so the plasmon can be many eV wide, and another zero could have counted. Its energy hasn't been tested against measurement.", "The remaining notes are on the crystal's structure and ground state.", "r²SCAN can give a metal moments that are too large, or that the real one lacks, and can choose the wrong order."], "structure": {"cell": {"a": 7.41, "c": 3.323}, "sites": [["Hf", "3f", 0.4158, 0, 0], ["Mn", "2d", "1/3", "2/3", 0.5], ["In", "3g", 0.7622, 0, 0.5]], "relaxed_in": "r²SCAN", "starting_structure": "a calculated one from the Alexandria database"}, "values": {"unscreened_plasma_energy_of_free_electrons_eV": 3.36, "least_unscreened_plasma_energy_over_polarisations_eV": 2.27, "polarisation_of_plasmon_and_onset": "along c", "lowest_plasmon_eV": 14.16, "interband_onset_eV": null, "reflectance_percent": {"450 nm": 49, "550 nm": 49, "633 nm": 55, "650 nm": 57}, "permittivity_at_633_nm": {"ε1": -1.4, "ε2": 19}, "interband_ε2": {"0.5 eV": 51, "0.75 eV": 45, "1 eV": 39, "1.25 eV": 30, "1.5 eV": 31, "2 eV": 18, "3 eV": 14, "5 eV": 9.0}, "plasmonic_quality_−ε1/ε2_at_633_nm": 0.07, "colour_CIELAB": {"L*": 76, "a*": 3, "b*": 2, "C*": 3}, "sunlight_absorbed_by_an_opaque_piece_percent": 43, "daylight_through_a_10_nm_film_percent": 26, "width_of_hyperbolic_range_eV": 0.0, "absorption_of_a_small_sphere_in_water_um2_per_um3": {"400 to 700 nm": 15, "700 to 1350 nm": 4.4}, "mean_interband_ε2_from_800_to_2500_nm": 39}, "ground_state": {"method": "r²SCAN", "program": "dft", "energy_above_hull_meV_per_atom": 49, "magnetic_order": "ferromagnetic"}, "notes_on_the_results": {"notes": ["The free electrons' plasma energy is 3.36 eV (2.3 across c and 4.9 along c). The plasmon is given for light polarised along c, where the crystal conducts best. That polarisation's ε₁ first rises through zero at 1.14 eV, but with an ε₂ of 29 that is too damped to count as a plasmon. The lowest zero that is sharp, or has little loss, is the plasmon at 14.16 eV.", "For light polarised along c, the ε₂ of the transitions between bands is already over 1 at 0.3 eV, the lowest energy that is looked at, so no onset is given. A clear window, in which it stays under 1 just above the plasmon, is looked for only where the plasmon lies under 5 eV.", "At 633 nm, by axis, ε is 0.65 + 21i across c and −5.4 + 14i along c. Depending on the polarisation, it reflects 54% across c and 57% along c, a contrast of 3 points.", "The absorption of a small sphere of it in water has no strong, clear peak between 0.5 and 5 eV, but rises to 59 μm² per μm³ by 5 eV. The sphere's plasmon needs ε₁ near −3.5 and a small ε₂.", "From 1.34 eV to 2.29 eV, ε₁ is negative for one polarisation and positive for another, and that is the widest of several such stretches. But to count as hyperbolic it has to be larger in size than ε₂ in both, and no such range is 0.05 eV wide. Within that stretch it comes nearest at 1.43 eV, where ε is 8.1 + 30i across c and −12 + 41i along c."]}, "run_times": {"this_property": ["r²SCAN single point with independent-particle optics (8 atoms, 735 k-points, 149 bands, k·p interpolation between the k-points, spin-polarised): 3.1 min on 4 vCPUs (AMD EPYC)."]}}